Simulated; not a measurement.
{"property": "binding energies and charge levels of a defect pair", "host": "silicon", "formula": "Si", "space_group": "Fd-3m", "defect": "N on a site of Si next to an interstitial C", "symbol": "N_Si–C_i", "method": "The defects' values and the gaps are calculated by DFT, and not measured. The main ones are the hybrid HSE06's, with r²SCAN's beside them where those were obtained. The program is the DFT code, a plane-wave PAW code, at 420 eV, with one mean-value k-point in each supercell. In every functional the cell is held at r²SCAN's lattice, and the host's sites and the distances between them are r²SCAN's. At each charge r²SCAN relaxed many starts in the small cell (sites, bonds made or broken, spins and random moves), and the best of those in the main cell. HSE06 then relaxed the best few at the charges that might be stable, with further starts where a carrier might settle on one atom. In the main cell the lowest states' energies add r²SCAN's change from that k-point to a 2×2×2 mesh. Charged cells have Kumagai and Oba's correction (Phys. Rev. B 89, 195205), by our own code, with the static permittivity. Band edges are the perfect crystal's in the same functional, a hybrid's from a coarse mesh plus r²SCAN's change to a fine one, and they aren't shifted to the measured gap. As a check of the size, r²SCAN's lowest structures were relaxed again in the large cell. There is no spin–orbit coupling, dispersion term or vibrational energy. Each run's spin is collinear and fixed. Open shells with no net spin were tried only on dangling bonds in a covalent crystal, or where some moments had turned over by themselves. Holes on separate anions were mostly tried only with parallel spins, so their net spin is undecided.", "known_error": "Against 60 measured levels of pairs, most of them in Si and none a deep one in an oxide, this method's HSE06 missed by 0.09 eV on average and by at most 0.42, so close levels or spins may be in the wrong order, and 14 of the 60 came out metastable or at or beyond a band's edge. Against 18 measured binding energies HSE06 missed by 0.21 eV on average and by at most 0.74, nearly always binding too strongly. Other functionals' values weren't checked against measurements. Levels in wide-gap oxides and nitrides are probably less sure, since they move with the share of exact exchange. The large cell moved about 95% of r²SCAN's levels and bindings by 0.09 eV or less, though it tends to move a layered host's further. Searching 61 defects again, with three times the random moves, found a lower state in HSE06 for 5 of them, by 0.2 to 0.5 eV, and at 7 of 183 stable charges.", "definitions": "The two parts are nearest neighbours of their kinds of site, and an interstitial lies beside its partner or on an atom beside it. A binding energy is the separate parts' energy less the pair's, so it's positive where they attract. At a fixed charge the parts share it in the cheapest way that their counted states allow, which may leave a hole (h⁺) or an electron (e⁻) to the crystal. At a given Fermi level each has its own stable charge, and electrons come and go at that level. A neutral defect is the lowest of its neutral state and its charged ones with their carriers given to the crystal, at the band's edge or self-trapped. Each charge has the lowest sites, shape and spin that were found for it, so a level may join states on unlike sites. Levels are thermodynamic. Stable charges, structures and unlabelled values are HSE06's. A level at or just beyond an edge is of a localised state, and may lie inside the real gap, above all where HSE06's is too narrow. Another functional's values are for the same charges, from its own valence band, and may lie outside its own gap. They're left out where no such state was obtained in it, or its lowest isn't counted. A state isn't counted if a carrier has over 30% of its weight spread on the far half of the atoms, so shallow, hydrogen-like levels are missing, and such a donor or acceptor shows as charged across the gap. Nor is one in which the host breaks down at an extreme charge, by joining its anions with more holes than the parts bring or by further atoms leaving their sites, though most that have a milder charge's shape do count, as do most pairs with v_O at +2. Such states weren't searched in full. A state's energy is its cell's less the perfect cell's, with its electrons exchanged at the valence band's top and no reservoir for its atoms. Its nearest atoms are in Å from its middle. An atom's moment is the spin in its share of the cell, which can be a neighbour's dangling bond's. A small v is a vacancy.", "notes_with_values_in_HSE06_unless_they_name_another_method": [], "band_gap_eV": {"HSE06": 1.14, "r2SCAN": 0.77}, "binding_energies": {"at_fixed_charge": [{"reaction": "N_Si(+1) + C_i(0) → N_Si–C_i(+1)", "binding_eV": {"HSE06": 3.3, "r2SCAN": 3.19, "r2SCAN_in_the_large_cell": 3.16}}, {"reaction": "N_Si(0) + C_i(0) → N_Si–C_i(0)", "binding_eV": {"HSE06": 3.33, "r2SCAN": 3.19, "r2SCAN_in_the_large_cell": 3.17}}, {"reaction": "N_Si(-1) + C_i(0) → N_Si–C_i(-1)", "binding_eV": {"HSE06": 3.28, "r2SCAN": 3.16, "r2SCAN_in_the_large_cell": 3.14}}], "by_fermi_level_in_HSE06": [{"fermi_level": "the valence band's top", "reaction": "N_Si(+1) + C_i(+1) + e⁻ → N_Si–C_i(+1)", "binding_eV": {"HSE06": 2.97}}, {"fermi_level": "mid-gap", "reaction": "N_Si(0) + C_i(0) → N_Si–C_i(0)", "binding_eV": {"HSE06": 3.33}}, {"fermi_level": "the conduction band's bottom", "reaction": "N_Si(-1) + C_i(-1) → N_Si–C_i(-1) + e⁻", "binding_eV": {"HSE06": 3.15}}], "between_neutral_defects_in_HSE06": {"binding_eV": {"HSE06": 3.33}, "with_their_carriers_in_the_crystal": []}}, "stable_charges_in_HSE06": [1, 0, -1], "charge_transition_levels": [{"transition": "(+1/0)", "above_valence_band_eV": {"HSE06": 0.43, "r2SCAN": 0.16, "r2SCAN_in_the_large_cell": 0.16}, "below_conduction_band_in_HSE06_eV": 0.71}, {"transition": "(0/-1)", "above_valence_band_eV": {"HSE06": 0.98, "r2SCAN": 0.71, "r2SCAN_in_the_large_cell": 0.7}, "below_conduction_band_in_HSE06_eV": 0.16}], "parts_alone": {"N_Si": {"stable_charges_in_HSE06": [1, 0, -1], "charge_transition_levels": [{"transition": "(+1/0)", "above_valence_band_eV": {"HSE06": 0.47, "r2SCAN": 0.17, "r2SCAN_in_the_large_cell": 0.17}, "below_conduction_band_in_HSE06_eV": 0.68}, {"transition": "(0/-1)", "above_valence_band_eV": {"HSE06": 0.93, "r2SCAN": 0.68, "r2SCAN_in_the_large_cell": 0.67}, "below_conduction_band_in_HSE06_eV": 0.22}]}, "C_i": {"stable_charges_in_HSE06": [1, 0, -1], "charge_transition_levels": [{"transition": "(+1/0)", "above_valence_band_eV": {"HSE06": 0.33, "r2SCAN": 0.13, "r2SCAN_in_the_large_cell": 0.12}, "below_conduction_band_in_HSE06_eV": 0.82}, {"transition": "(0/-1)", "above_valence_band_eV": {"HSE06": 1.01, "r2SCAN": 0.7, "r2SCAN_in_the_large_cell": 0.69}, "below_conduction_band_in_HSE06_eV": 0.13}]}}, "states": [{"method": "HSE06, with r²SCAN's change to the finer mesh in its energy", "charge": 1, "stable_for_fermi_levels_eV": [0.0, 0.43], "net_spin_μB": 0, "structure": "One C lies on a 4-fold site of Si, with 4 Si at 1.86 to 2.04 Å. One N lies 0.94 Å from a 4-fold site of Si, with 3 Si at 1.69 to 1.80 Å. Those two atoms are 3.06 Å apart.", "energy_eV": {"HSE06": 3.3}, "of_which_Kumagai_Oba_correction_eV": 0.098, "nearest_atoms": ["C -0.65 -0.65 1.23", "N 0.65 0.65 -1.23", "Si 0.55 0.55 0.45", "Si 1.95 -0.42 -1.87", "Si -0.42 1.95 -1.87", "Si -1.81 0.57 2.34", "Si 0.57 -1.81 2.34", "Si -1.75 -1.75 -0.08", "Si -1.98 0.74 -3.11", "Si 0.74 -1.98 -3.11", "Si 2.13 2.13 1.26"]}, {"method": "HSE06, with r²SCAN's change to the finer mesh in its energy", "charge": 0, "stable_for_fermi_levels_eV": [0.43, 0.98], "net_spin_μB": 1, "structure": "One C lies on a 4-fold site of Si, with 4 Si at 1.91 to 2.01 Å. One N lies 0.93 Å from a 4-fold site of Si, with 3 Si at 1.73 to 1.79 Å. Those two atoms are 3.09 Å apart. Its largest moments, in μB, are 0.43 on Si.", "energy_eV": {"HSE06": 3.732}, "of_which_Kumagai_Oba_correction_eV": 0, "nearest_atoms": ["C -0.65 -0.66 1.24", "N 0.65 0.66 -1.24", "Si 0.34 0.78 0.46", "Si 1.94 -0.40 -1.85", "Si -0.40 1.95 -1.89", "Si 0.56 -1.80 2.30", "Si -1.80 0.56 2.31", "Si -1.73 -1.74 -0.07", "Si 2.13 2.11 1.24", "Si 0.76 -1.96 -3.11", "Si -1.97 0.75 -3.13"], "next_state_found": {"method": "HSE06, with r²SCAN's change to the finer mesh in its energy", "higher_by_eV": {"HSE06": 0.18}, "net_spin_μB": 1, "structure": "One C lies 0.63 Å from a 4-fold site of Si, with 1 N at 1.42 Å and 2 Si at 1.91 Å. One N lies 0.79 Å from a 4-fold site of Si, with 1 C at 1.42 Å and 2 Si at 1.80 Å. Those two atoms are 1.42 Å apart. Its largest moments, in μB, are 0.65 on C."}}, {"method": "HSE06, with r²SCAN's change to the finer mesh in its energy", "charge": -1, "stable_for_fermi_levels_eV": [0.98, 1.14], "net_spin_μB": 0, "structure": "One N lies 0.92 Å from a 4-fold site of Si, with 3 Si at 1.76 to 1.78 Å. One C lies on a 4-fold site of Si, with 4 Si at 1.94 to 1.99 Å. Those two atoms are 3.10 Å apart. Of the host's other atoms, these have drawn apart: Si–Si from 2.36 to 3.14 Å.", "energy_eV": {"HSE06": 4.713}, "of_which_Kumagai_Oba_correction_eV": 0.1, "nearest_atoms": ["N -1.23 0.65 -0.69", "C 1.23 -0.65 0.69", "Si 0.45 0.18 -0.88", "Si -1.83 1.92 0.38", "Si -1.89 -0.41 -1.96", "Si 2.29 0.55 1.80", "Si -0.06 -1.73 1.74", "Si 2.26 -1.78 -0.58", "Si 1.21 2.10 -2.07", "Si -3.13 -1.97 -0.76", "Si -3.11 0.76 1.95"], "next_state_found": {"method": "HSE06, with r²SCAN's change to the finer mesh in its energy", "higher_by_eV": {"HSE06": 0.06}, "net_spin_μB": 0, "structure": "One C lies 0.51 Å from a 4-fold site of Si, with 1 N at 1.47 Å and 3 Si at 1.93 to 1.98 Å. One N lies 0.98 Å from a 4-fold site of Si, with 1 C at 1.47 Å and 2 Si at 1.72 to 1.80 Å. Those two atoms are 1.47 Å apart."}}], "search": {"charges_tried": [-3, -2, -1, 0, 1, 2, 3], "r2SCAN_relaxations_in_the_small_cell": 503, "r2SCAN_relaxations_in_the_main_cell": 32, "HSE06_relaxations": 9}, "host_crystal": {"lattice": "relaxed in r²SCAN", "primitive_cell_Å": ["0.0000 2.7221 -2.7221", "-2.7221 -2.7221 0.0000", "0.0000 2.7221 2.7221"], "atoms_Å": ["Si -2.0415 0.6805 -2.0416", "Si -0.6805 2.0416 2.0416"], "static_permittivity_in_r2SCAN_xx_yy_zz": [11.7, 11.7, 11.7], "supercells": {"small": {"atoms": 64, "nearest_image_Å": 10.9}, "main": {"atoms": 216, "nearest_image_Å": 16.3, "matrix": [[-3, -6, -3], [-3, 0, 3], [-3, 0, -3]], "k_point": [0.23, -0.23, -0.25]}, "large": {"atoms": 512, "nearest_image_Å": 21.8}}}, "run_times": ["search of many r²SCAN relaxations, four at a time, in the small cell, 12 runs (64 to 65 atoms): 670 to 1,244 s each on 16 vCPUs (AMD EPYC).", "r²SCAN relaxation, in the main cell, 33 runs: 70 to 542 s each on 8 vCPUs (AMD EPYC).", "HSE06 band edges, in the primitive cell (2 atoms): 7 s on 32 vCPUs (AMD EPYC).", "r²SCAN band edges, in the primitive cell, 2 runs (2 atoms): 6 to 14 s each on 32 vCPUs (AMD EPYC).", "HSE06 relaxation, in the main cell, 10 runs: 7 to 24 s each on one H100.", "r²SCAN single point, in the main cell on 2×2×2 k-points, 14 runs: 87 to 253 s each on 16 vCPUs (AMD EPYC).", "r²SCAN single point, in the main cell, 5 runs: 56 to 122 s each on 8 vCPUs (AMD EPYC).", "r²SCAN relaxation, in the large cell: 113 s on 32 vCPUs (AMD EPYC).", "r²SCAN relaxation, in the large cell, 3 runs: 9 to 19 s each on one H100."]}